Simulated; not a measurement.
{"formula": "Ba2NiReO6", "space_group": "Fm-3m", "property": "magnetic ordering temperature, exchange couplings and magnons", "method": {"name": "r²SCAN linear response, with a classical Monte Carlo", "program": "The DFT code and UppASD 6.0.2", "known_error": "For each of ten metals of 3d elements in our tests, it gave too high an ordering temperature, by a factor of up to two, and for SrFeO₃ by four."}, "notes": ["These values belong to the calculated collinear order, which may well not be the real one, and another order would have others.", "The spins are turned slightly, with all the electrons free to relax, and the energy is mapped on E = −Σ J e·e over pairs of unit vectors, so a positive J favours parallel spins.", "The response is on a k-mesh of 729 points, with 112 empty bands and a smearing of 0.1 eV.", "The response leaves out the U with which the crystal was relaxed.", "The model leaves out anisotropy, which can hold a collinear order against a small gain.", "The Curie–Weiss temperature is much rougher than an ordering temperature, and can have the wrong sign where couplings compete.", "A coupling's neighbours are the number of such pairs that an atom of its first site has, on average.", "The values leave out spin–orbit coupling.", "The remaining notes are on the crystal's structure and ground state.", "The magnetic orders were compared without spin–orbit coupling, which is strong on Re, and can change which is lowest.", "r²SCAN+U can choose the wrong magnetic order, or give one to a crystal that really has none."], "caution": "Some of these results are doubtful; see the notes after them.", "values": {"curie_temperature_K": null, "mean_field_temperature_K": null, "curie_weiss_temperature_K": 56, "model_keeps_the_order": false, "magnon_bandwidth_meV": null, "mean_spins_with_what_they_induce_μB": {"Ni": 1.99, "Re": 0.99}, "chief_couplings": [{"pair": "Ni–Re", "distance_Å": 4.03, "neighbours": 6, "J_meV": 4.91}, {"pair": "Ni–Re", "distance_Å": 6.98, "neighbours": 8, "J_meV": -0.18}, {"pair": "Ni–Ni", "distance_Å": 5.7, "neighbours": 12, "J_meV": -0.32}, {"pair": "Ni–Ni", "distance_Å": 8.06, "neighbours": 6, "J_meV": -4.01}, {"pair": "Re–Re", "distance_Å": 5.7, "neighbours": 12, "J_meV": 5.84}]}, "structure": {"cell": {"a": 8.061}, "sites": [["Ba", "8c", 0.25, 0.25, 0.25], ["Ni", "4a", 0, 0, 0], ["Re", "4b", 0.5, 0.5, 0.5], ["O", "24e", 0.2611, 0, 0]], "relaxed_in": "r²SCAN+U (U = 2.4 eV on Ni)", "starting_structure": "a calculated one from the Materials Project"}, "ground_state": {"method": "r²SCAN+U", "program": "dft", "energy_above_hull_meV_per_atom": 29, "magnetic_order": "ferromagnetic"}, "notes_on_the_results": {"notes": ["An oxide or a halide without a gap is often a false metal, whose couplings can be far from the real crystal's.", "In this calculation it is a metal.", "All of one atom's couplings add up to: Ni +1.30, Re +94.7 meV. The model fades them out between 7 and 14 Å, and each sum is of the faded ones, though the chief couplings are given whole.", "Cooled in UppASD, the model ends in a spiral or canted state, 2.3 meV per spin below this order. That gain is 8.8% of the cooled state's energy. In that state the Ni–Re pairs at 4.03 Å that are parallel in this order have a mean cosine of +0.57, and the Ni–Ni pairs at 8.06 Å that are parallel in this order have a mean cosine of −0.36.", "In a classical Monte Carlo (UppASD) the cooled state orders at 218 K, against 288 K in mean field. Since that state isn't the collinear order that was calculated, neither of its temperatures is given as a value. Couplings from small turns may not hold so far from the calculated order, so they suggest only that turning some spins would lower it. Pairs with the small moments of Re carry 84% of the couplings. Such moments change their size as they turn, which the model leaves out, so the temperatures are rough.", "The remaining notes are on the crystal's structure and ground state.", "The lowest calculated mixture of competing phases rests on the fitted energy of Ni, with which that metal's compounds are usually off by 0.1 eV for each of its atoms, and seldom by over 0.3. Alloys and other metal-rich compounds of Ni are left out in r²SCAN+U, and one of them might lower the mixture.", "The Re ions lie on a symmetry axis and, by a rough count from the net moment, may have their d level partly filled. Uniform strains that split it led to no clearly lower state, but no run started from a Jahn–Teller distortion that alternates from ion to ion. So r²SCAN+U could have missed a gap that needs such a distortion, or an order of the orbitals or charges.", "The crystal comes out as a metal with its U, which suits insulators: a U favours moments, and an order of charges or orbitals that would open a gap can be missed.", "Spin–orbit coupling takes the ground state's density of states at the Fermi level from 0.49 to 0.32 per eV per atom."]}, "run_times": {"this_property": ["r²SCAN single point (10 atoms, 5×5×5 k-mesh, spin-polarised, light settings): 5 s on 4 vCPUs (AMD EPYC).", "r²SCAN single point with exchange couplings (10 atoms, 9×9×9 k-mesh, spin-polarised): 2.9 min on 16 vCPUs (AMD EPYC).", "UppASD, classical Heisenberg Monte Carlo temperature scan with the model's ground state (2 spins and 178 couplings per cell, supercells of some thousands of spins): 28 s on 16 vCPUs (AMD EPYC).", "Together these used 53 vCPU-minutes."]}}